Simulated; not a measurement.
{"formula": "AgAlSe2", "space_group": "I-42d", "property": "self-trapping of a carrier as a small polaron", "of": {"carrier": "hole"}, "method": {"name": "r²SCAN supercell at one k-point, searched from several distortions in PBEsol, with the carrier's self-interaction avoided by taking its energy from an orbital of the distorted, neutral cell and its forces from a run with a twentieth of it", "program": "VASP 6.6.1, with our DFT code for the permittivities", "known_error": "In 34 cases in oxides and halides, of which only three were free holes, it agreed with measurement on whether a carrier traps itself."}, "notes": ["A starting distortion around a single atom was calculated for Se and Ag, and for no other element.", "The remaining notes are on the crystal's structure and ground state.", "r²SCAN puts Cu's and Ag's filled d levels too high, so such a compound's gap is typically 0.6 to 1.1 eV too narrow, and can close."], "values": {"trapping_energy_eV": 0.0}, "structure": {"cell": {"a": 6.001, "c": 10.935}, "sites": [["Ag", "4a", 0, 0, 0], ["Al", "4b", 0, 0, 0.5], ["Se", "8d", 0.2875, 0.25, 0.125]], "relaxed_in": "r²SCAN", "starting_structure": "a measured one from the Crystallography Open Database"}, "ground_state": {"method": "r²SCAN", "program": "our DFT code", "energy_above_hull_meV_per_atom": 0, "magnetic_order": "none"}, "notes_on_the_results": {"notes": ["The supercell has 48 atoms, and its images lie 11.0 Å apart. In that cell, at one k-point, VASP relaxed four starting distortions with PBEsol, in which none bound the hole, and then the likeliest of them with r²SCAN. In r²SCAN, at that k-point, the undistorted cell's highest filled orbital is 55% on Se and 45% on Ag, counting only what lies within spheres about the atoms.", "No self-trapped hole was found. From the likeliest starting structure it spread through the cell in both functionals, even when the forces that it exerts on the atoms were artificially increased. So the trapping energy is given as 0. A large polaron, wider than the cell, isn't ruled out."]}, "run_times": {"this_property": ["Our DFT code, r²SCAN single point (8 atoms, 75 k-points): 19 s on 4 vCPUs (Intel Xeon).", "Our DFT code, r²SCAN DFPT Γ-point phonons, permittivity and Born charges with their ground state (8 atoms, 75 k-points, 672-point k-mesh for the field's response in a reduced basis): 12 min on 16 vCPUs (Intel Xeon).", "pydefect, finite-size charge corrections, 2 runs: 3 to 4 s each on 4 vCPUs (AMD EPYC)."]}}